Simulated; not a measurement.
{"material": "Lu4Ni13C4", "space_group": "Cmmm (65)", "method": "Plane-wave PAW DFT in our DFT code, on a perfect, fully ordered crystal, which may really be disordered, or stable only at another pressure or temperature. The main method, r²SCAN, relaxed it at 0 K within its space group, and searched its primitive cell for a lower electronic or magnetic state. Its Fermi surface is in r²SCAN, PBEsol, LAK (the meta-GGA of Lebeda, Aschebrock and Kümmel), HSE06 and r²SCAN with spin–orbit coupling, all from that structure and any moments, with no further search. Spin–orbit coupling is left out unless it's named. The interpolated bands were cut into sheets at a row of energies, for a thermal mean at 295 K, and Chambers's formula was summed over the electrons' semiclassical orbits on them, without magnetic breakdown. Except in any section on phonons, the scattering isn't calculated. Every state is assumed to have either the same mean free path λ or the same relaxation time, whose size then cancels from the weak-field Hall coefficient. In r²SCAN, PBEsol, LAK, HSE06 and r²SCAN with spin–orbit coupling the sheets are the program's coarser ones, since the run with the usual ones failed. The Hall tensors for assumed scattering in r²SCAN, PBEsol, LAK, HSE06 and r²SCAN with spin–orbit coupling, at 295 K, and any bands' parts of them, come instead from further runs, in which our own code summed the weak-field limit of Chambers's formula over the sheets' triangles, with no orbits. Those sheets were cut at the usual accuracy, though in r²SCAN with spin–orbit coupling without the program's optional refinement.", "definitions": "The Hall tensor R is that of E = (R B) × J, and is negative for electrons. Its mean is a third of its trace. The Hall density is 1/|eR|, from that mean, and counts the carriers only for a single round pocket. ρλ is the resistivity times an equal path, and its mean is that of the mean conductivity. The Hall mobility is the size of the mean R over the mean resistivity, so in an anisotropic metal it mixes directions. It's left out where the anisotropy is extreme, or puts it above the mobility for every choice of axes. The ballistic conductance is per area of the named plane. x lies along a, y in the plane of a and b, and z at right angles to both.", "tests": "Our tests, as shares of a Hall tensor's largest component (or of 0.5e-10 m³/C, if that is more), for assumed scattering: in the main method, finer meshes and sheets moved about 4,000 metals' tensors at 0 K by a median 0.3%, about one in 100 by over 10%, and the worst by 56%. Our own sum over the triangles stands in for the orbits where the usual sheets failed, where ρλ differs over tenfold between directions, or where the tensors at 0 and 295 K lie very far apart. In PBEsol, VASP with BoltzTraP2 repeated 131 cells of up to 8 atoms within a median 2.5% for equal paths and 5% for equal times, though a tenth were over about 20% off, and the worst 73%. The finer settings moved the mean transverse magnetoresistance at 100 T nm by a median 0.3% of itself and up to 20%, where it's over 0.001%. HSE06's k-mesh is twice as coarse as the others', and neither it nor the phonons' meshes were tested.", "lab_check": "Our Hall coefficients missed their lab check, which was fixed beforehand for equal paths. In 15 nonmagnetic compounds at room temperature, two of them silicides and none an aluminide, the main method's differed from the measured ones by a median 59%, with one sign wrong, and 5 of 14 elements' signs were wrong too. For equal times the compounds' differed by 57%, with no sign wrong. With the phonons' own scattering they differed by 39%, with no sign wrong, in the 14 that gave a value. Most of the measurements are of films or were read off figures, and three doubtful ones were left out. Other studies of three of our worst misses, which we looked for only afterwards, differ from those used by up to tenfold and lie nearer to ours, so these figures may overstate our errors up to twofold.", "doubts": ["Some of these results are doubtful; see the notes after them."], "with_the_phonons'_scattering": "Its phonons weren't calculated, so its stability is unchecked too.", "Hall_coefficient_at_295_K_for_assumed_scattering_1e-10_m3_C": {"r²SCAN": {"equal_mean_free_paths": {"field along a": -2.15, "field along b": 4.6, "field along c": 0.111, "mean": 0.855}, "equal_relaxation_times": {"field along a": 2.84, "field along b": 9.77, "field along c": 1.84, "mean": 4.82}}, "PBEsol": {"equal_mean_free_paths": {"field along a": -2.84, "field along b": 5.27, "field along c": 0.775, "mean": 1.07}, "equal_relaxation_times": {"field along a": 2.06, "field along b": 9.5, "field along c": 2.16, "mean": 4.57}}, "LAK": {"equal_mean_free_paths": {"field along a": -1.87, "field along b": 4.05, "field along c": -0.92, "mean": 0.422}, "equal_relaxation_times": {"field along a": 3.17, "field along b": 9.95, "field along c": 1.24, "mean": 4.79}}, "HSE06": {"equal_mean_free_paths": {"field along a": -0.838, "field along b": 4.12, "field along c": -0.562, "mean": 0.907}, "equal_relaxation_times": {"field along a": 7.08, "field along b": 11.2, "field along c": 1.46, "mean": 6.59}}, "r²SCAN with spin–orbit coupling": {"equal_mean_free_paths": {"field along a": -0.767, "field along b": 4.29, "field along c": 0.035, "mean": 1.19}, "equal_relaxation_times": {"field along a": 3.92, "field along b": 9.56, "field along c": 2.15, "mean": 5.21}}}, "its_mean_for_equal_paths": {"sign": "All 5 methods with a value have it positive, though they share that assumption.", "range_across_methods_1e-10_m3_C": 0.768, "as_percent_of_their_mean_size": 86.0}, "from_that_mean": {"r²SCAN": {"sign": "as of holes", "Hall_density_1e22_per_cm3": 7.3, "Hall_density_per_atom": 0.9, "Hall_mobility_for_each_nm_of_path_cm2_V_s": 0.343}, "PBEsol": {"sign": "as of holes", "Hall_density_1e22_per_cm3": 5.83, "Hall_density_per_atom": 0.719, "Hall_mobility_for_each_nm_of_path_cm2_V_s": 0.436}, "LAK": {"sign": "as of holes", "Hall_density_1e22_per_cm3": 14.8, "Hall_density_per_atom": 1.82, "Hall_mobility_for_each_nm_of_path_cm2_V_s": 0.169}, "HSE06": {"sign": "as of holes", "Hall_density_1e22_per_cm3": 6.88, "Hall_density_per_atom": 0.848, "Hall_mobility_for_each_nm_of_path_cm2_V_s": 0.333}, "r²SCAN with spin–orbit coupling": {"sign": "as of holes", "Hall_density_1e22_per_cm3": 5.26, "Hall_density_per_atom": 0.649, "Hall_mobility_for_each_nm_of_path_cm2_V_s": 0.454}}, "by_band_in_r²SCAN_for_equal_paths": {"about": "The bands near the Fermi level, upwards in energy, but for those with next to no part. Two that a screw axis sticks together on a face of the zone count as one.", "bands": [{"percent_of_the_conductivity": 0.4, "part_of_the_mean_Hall_coefficient_1e-10_m3_C": 0.203}, {"percent_of_the_conductivity": 42.8, "part_of_the_mean_Hall_coefficient_1e-10_m3_C": 6.16}, {"percent_of_the_conductivity": 54.6, "part_of_the_mean_Hall_coefficient_1e-10_m3_C": -4.42}, {"percent_of_the_conductivity": 2.2, "part_of_the_mean_Hall_coefficient_1e-10_m3_C": -1.08}]}, "magnetoresistance": {"about": "The rise of the resistivity in a field, in % and to no finer than 0.001, for equal paths. It depends only on the field times the path. A mean is over fields and currents along x, y and z. These values have no lab check.", "transverse_mean": {"r²SCAN": {"100 T nm": 4.0, "1000 T nm": 72.0}, "PBEsol": {"100 T nm": 4.1, "1000 T nm": 72.0}, "LAK": {"100 T nm": 3.9, "1000 T nm": 65.0}, "HSE06": {"100 T nm": 4.1, "1000 T nm": 78.0}, "r²SCAN with spin–orbit coupling": {"100 T nm": 3.7, "1000 T nm": 70.0}}, "longitudinal_mean": {"r²SCAN": {"100 T nm": 1.5, "1000 T nm": 22.0}, "PBEsol": {"100 T nm": 1.5, "1000 T nm": 22.0}, "LAK": {"100 T nm": 1.4, "1000 T nm": 21.0}, "HSE06": {"100 T nm": 1.5, "1000 T nm": 21.0}, "r²SCAN with spin–orbit coupling": {"100 T nm": 1.3, "1000 T nm": 21.0}}, "in_r²SCAN_at_100_T_nm": {"field along x": {"current along x": 1.2, "current along y": 6.2, "current along z": 3.2}, "field along y": {"current along x": 2.1, "current along y": 1.8, "current along z": 3.6}, "field along z": {"current along x": 2.3, "current along y": 6.9, "current along z": 1.4}}}, "Fermi_surface": {"r²SCAN": {"rho_lambda_1e-16_ohm_m2": {"along a": 25.0, "along b": 22.5, "along c": 27.8, "mean": 24.9}, "mean_speed_1e5_m_s": 2.37, "ballistic_conductance_1e15_S_m2": {"(001)": 0.265, "(100)": 0.282, "(010)": 0.303, "(110)": 0.316, "(101)": 0.271, "(011)": 0.282, "(111)": 0.285}}, "PBEsol": {"rho_lambda_1e-16_ohm_m2": {"along a": 24.5, "along b": 22.2, "along c": 27.5, "mean": 24.5}, "mean_speed_1e5_m_s": 2.29, "ballistic_conductance_1e15_S_m2": {"(001)": 0.269, "(100)": 0.288, "(010)": 0.308, "(110)": 0.321, "(101)": 0.275, "(011)": 0.286, "(111)": 0.29}}, "LAK": {"rho_lambda_1e-16_ohm_m2": {"along a": 26.8, "along b": 20.4, "along c": 29.4, "mean": 24.9}, "mean_speed_1e5_m_s": 2.42, "ballistic_conductance_1e15_S_m2": {"(001)": 0.254, "(100)": 0.27, "(010)": 0.324, "(110)": 0.321, "(101)": 0.261, "(011)": 0.276, "(111)": 0.279}}, "HSE06": {"rho_lambda_1e-16_ohm_m2": {"along a": 22.6, "along b": 27.9, "along c": 33.2, "mean": 27.2}, "mean_speed_1e5_m_s": 3.17, "ballistic_conductance_1e15_S_m2": {"(001)": 0.23, "(100)": 0.29, "(010)": 0.25, "(110)": 0.301, "(101)": 0.242, "(011)": 0.242, "(111)": 0.252}}, "r²SCAN with spin–orbit coupling": {"rho_lambda_1e-16_ohm_m2": {"along a": 25.1, "along b": 24.8, "along c": 28.8, "mean": 26.1}, "mean_speed_1e5_m_s": 2.22, "ballistic_conductance_1e15_S_m2": {"(001)": 0.256, "(100)": 0.278, "(010)": 0.28, "(110)": 0.3, "(101)": 0.263, "(011)": 0.269, "(111)": 0.274}}}, "at_0_K": {"Hall_coefficient_1e-10_m3_C": {"r²SCAN": {"equal_mean_free_paths": {"field along a": -4.57, "field along b": 2.48, "field along c": -1.17, "mean": -1.09}, "equal_relaxation_times": {"field along a": 2.62, "field along b": 7.82, "field along c": 2.98, "mean": 4.47}}}, "largest_change_of_a_component_with_finer_meshes_and_sheets_in_r²SCAN": {"equal_mean_free_paths": {"1e-10_m3_C": 0.023, "percent_of_the_largest_component": 0.5}, "equal_relaxation_times": {"1e-10_m3_C": 0.039, "percent_of_the_largest_component": 0.5}}}, "copper_calculated_likewise": {"Hall_coefficient_at_295_K_1e-10_m3_C": {"with_the_phonons'_scattering": {"r²SCAN": -0.399, "PBEsol": -0.389, "RPBE": -0.477}, "equal_mean_free_paths": {"r²SCAN": -0.357, "PBEsol": -0.358, "LAK": -0.35, "HSE06": -0.375}, "equal_relaxation_times": {"r²SCAN": -0.452, "PBEsol": -0.453, "LAK": -0.444, "HSE06": -0.472}}, "transverse_magnetoresistance_at_100_T_nm_percent": {"r²SCAN": 0.027, "PBEsol": 0.027, "LAK": 0.027, "HSE06": 0.028}}, "structure_in_r²SCAN": {"conventional_cell": {"lengths_A": [11.5548, 11.8244, 3.7889], "angles_deg": [90.0, 90.0, 90.0]}, "primitive_vectors_A": [[5.7774, -5.9122, 0.0], [5.7774, 5.9122, 0.0], [0.0, 0.0, 3.7889]], "fractional_sites": [["Lu", 0.1517, 0.1517, 0.0], ["Lu", 0.8483, 0.8483, 0.0], ["Lu", 0.687, 0.313, 0.0], ["Lu", 0.313, 0.687, 0.0], ["Ni", 0.5, 0.5, 0.5], ["Ni", 0.0, 0.5, 0.0], ["Ni", 0.5, 0.0, 0.0], ["Ni", 0.3767, 0.3767, 0.0], ["Ni", 0.6233, 0.6233, 0.0], ["Ni", 0.9295, 0.2848, 0.5], ["Ni", 0.0705, 0.7152, 0.5], ["Ni", 0.7152, 0.0705, 0.5], ["Ni", 0.2848, 0.9295, 0.5], ["Ni", 0.7908, 0.5751, 0.5], ["Ni", 0.2092, 0.4249, 0.5], ["Ni", 0.4249, 0.2092, 0.5], ["Ni", 0.5751, 0.7908, 0.5], ["C", 0.0, 0.5, 0.5], ["C", 0.5, 0.0, 0.5], ["C", 0.9426, 0.0574, 0.5], ["C", 0.0574, 0.9426, 0.5]]}, "notes_on_the_results": {"doubts": ["In HSE06 the program warned of a possible lower state, with a gap or unpaired spins, though true metals can get that warning too. None was searched for.", "For a field along at least one axis, the Hall coefficient's sign depends on the scattering.", "In r²SCAN its bands' parts of the mean Hall coefficient for equal paths nearly cancel, so unequal scattering could change even its sign."]}, "run_times": ["r²SCAN relaxation of the crystal, with a search for lower electronic states, in our DFT code (21 atoms): 1,004 s on 32 vCPUs (AMD EPYC 9755).", "r²SCAN Fermi sheets at 295 K, with their orbits in a magnetic field, in our DFT code, in which at least one calculation stopped for want of memory: 396 s on 16 vCPUs (Intel Xeon).", "r²SCAN Fermi sheets at 295 K, with their orbits in a magnetic field, in our DFT code (21 atoms): 172 s on 16 vCPUs (AMD EPYC).", "r²SCAN Fermi sheets at 0 K, with their orbits in a magnetic field, in our DFT code, 2 runs (21 atoms): 106 to 145 s each on 16 vCPUs (AMD EPYC).", "PBEsol Fermi sheets at 295 K, with their orbits in a magnetic field, in our DFT code, in which at least one calculation stopped for want of memory: 1,775 s on 16 vCPUs (Intel Xeon).", "PBEsol Fermi sheets at 295 K, with their orbits in a magnetic field, in our DFT code (21 atoms): 352 s on 16 vCPUs (Intel Xeon).", "LAK Fermi sheets at 295 K, with their orbits in a magnetic field, in our DFT code, in which at least one calculation stopped for want of memory: 309 s on 16 vCPUs (AMD EPYC).", "LAK Fermi sheets at 295 K, with their orbits in a magnetic field, in our DFT code (21 atoms): 157 s on 16 vCPUs (AMD EPYC).", "HSE06 Fermi sheets at 295 K, with their orbits in a magnetic field, in our DFT code, in which at least one calculation stopped for want of memory: 414 s on 16 vCPUs (AMD EPYC).", "HSE06 Fermi sheets at 295 K, with their orbits in a magnetic field, in our DFT code (21 atoms): 165 s on 16 vCPUs (AMD EPYC).", "r²SCAN with spin–orbit coupling Fermi sheets at 295 K, with their orbits in a magnetic field, in our DFT code, in which at least one calculation stopped for want of memory: 992 s on 16 vCPUs (AMD EPYC).", "r²SCAN with spin–orbit coupling Fermi sheets at 295 K, with their orbits in a magnetic field, in our DFT code (21 atoms): 369 s on 16 vCPUs (Intel Xeon).", "r²SCAN Fermi sheets at 295 K, for the sum over their triangles, in our DFT code (21 atoms): 787 s on 16 vCPUs (AMD EPYC).", "PBEsol Fermi sheets at 295 K, for the sum over their triangles, in our DFT code, 2 runs (21 atoms): 176 to 914 s each on 16 vCPUs (AMD EPYC).", "LAK Fermi sheets at 295 K, for the sum over their triangles, in our DFT code, 2 runs (21 atoms): 363 to 1,776 s each on 16 vCPUs (Intel Xeon).", "HSE06 Fermi sheets at 295 K, for the sum over their triangles, in our DFT code, 2 runs (21 atoms): 945 to 2,646 s each on 16 vCPUs (Intel Xeon).", "r²SCAN with spin–orbit coupling Fermi sheets at 295 K, for the sum over their triangles, in our DFT code, in which at least one calculation stopped for want of memory: 448 s on 16 vCPUs (AMD EPYC).", "r²SCAN with spin–orbit coupling Fermi sheets at 295 K, for the sum over their triangles, in our DFT code (21 atoms): 353 s on 32 vCPUs (Intel Xeon)."]}